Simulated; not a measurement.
{"formula": "Y3Ag4Zn2", "space_group": "Amm2", "property": "optical response and colour of a metal", "method": {"name": "r²SCAN", "program": "dft", "known_error": "In our tests on 21 metals, its reflectance near 633 nm missed the measured one by 4 percentage points in the median, but by 19 to 28 in copper, TiN and AuAl₂, and in an earlier test by 38 in VN."}, "notes": ["The spectrum is that of independent particles, without local fields or spin–orbit coupling. The free electrons' damping isn't calculated, but taken as 0.1 eV. The transitions between bands are smeared by 0.1 eV, and their lifetimes, which would smooth peaks and dips, are left out.", "A reflectance is a flat surface's at normal incidence, and the colour is that of its mirror reflection in daylight. They and ε are means over polarisations. The film is free-standing and has that mean ε, and the sunlight is AM1.5G. The sphere is far smaller than the wavelength, and a value for a range is a mean over photon energy. The dip is the lowest clear local minimum from 390 to 750 nm, and its place is only rough.", "r²SCAN puts the filled d bands of Ag too high, so any transitions from them begin too low, in a true metal by some tenths of an eV.", "The lowest plasmon is taken as the first energy at which ε₁ rises through zero with an ε₂ under 2, or under 5 if that zero is sharp. The strongest peak of energy loss can lie far higher. Over 8 eV ε₁ often grazes zero, so the plasmon can be many eV wide, and another zero could have counted. Its energy hasn't been tested against measurement."], "structure": {"cell": {"a": 3.921, "b": 12.844, "c": 7.569}, "sites": [["Y", "2a", 0, 0, 0], ["Y", "4d", 0, 0.2008, 0.3884], ["Ag", "2a", 0, 0, 0.608], ["Ag", "2b", 0.5, 0, 0.3371], ["Ag", "4e", 0.5, 0.1704, 0.0879], ["Zn", "4e", 0.5, 0.1271, 0.7224]], "relaxed_in": "r²SCAN", "starting_structure": "a guess, made by putting other elements into another crystal's structure, and relaxing or resizing it with learned potentials"}, "values": {"unscreened_plasma_energy_of_free_electrons_eV": 4.18, "least_unscreened_plasma_energy_over_polarisations_eV": 3.49, "polarisation_of_plasmon_and_onset": "along a", "lowest_plasmon_eV": 11.62, "interband_onset_eV": null, "reflectance_percent": {"450 nm": 56, "550 nm": 60, "633 nm": 52, "650 nm": 50}, "permittivity_at_633_nm": {"ε1": -0.36, "ε2": 18}, "dip_in_reflectance": {"wavelength_nm": 670, "reflectance_percent": 49}, "interband_ε2": {"0.5 eV": 93, "0.75 eV": 49, "1 eV": 30, "1.25 eV": 17, "1.5 eV": 13, "2 eV": 18, "3 eV": 7.2, "5 eV": 6.4}, "plasmonic_quality_−ε1/ε2_at_633_nm": 0.02, "colour_CIELAB": {"L*": 81, "a*": -6, "b*": 2, "C*": 6}, "sunlight_absorbed_by_an_opaque_piece_percent": 36, "daylight_through_a_10_nm_film_percent": 26, "width_of_hyperbolic_range_eV": 0.0, "absorption_of_a_small_sphere_in_water_um2_per_um3": {"400 to 700 nm": 24, "700 to 1350 nm": 6.9}, "mean_interband_ε2_from_800_to_2500_nm": 36}, "ground_state": {"method": "r²SCAN", "program": "dft", "energy_above_hull_meV_per_atom": 52, "magnetic_order": "none"}, "notes_on_the_results": {"notes": ["The free electrons' plasma energy is 4.18 eV (5.1 along a, 3.5 along b and 3.7 along c). The plasmon is given for light polarised along a, where the crystal conducts best. That polarisation's ε₁ first rises through zero at 3.54 eV, but with an ε₂ of 7.1 that is too damped to count as a plasmon. The lowest zero that is sharp, or has little loss, is the plasmon at 11.62 eV.", "Up to 8 eV, the mean ε₂ of the transitions between bands has local peaks of 18 at 2.1 eV and 6.7 at 4.9 eV. For light polarised along a, the ε₂ of the transitions between bands is already over 1 at 0.3 eV, the lowest energy that is looked at, so no onset is given. A clear window, in which it stays under 1 just above the plasmon, is looked for only where the plasmon lies under 5 eV.", "At 633 nm, by axis, ε is −2.7 + 14i along a, −0.87 + 24i along b and 2.5 + 16i along c. Depending on the polarisation, it reflects 52% along a, 57% along b and 47% along c, a contrast of 10 points.", "Between 0.5 and 5 eV, a small sphere of it in water absorbs with its most prominent peak at 4.16 eV, where its cross-section for each volume is 75 μm² per μm³ and ε is −2.2 + 5.3i for the polarisation that absorbs most. The sphere's plasmon needs ε₁ near −3.5 and a small ε₂.", "From 1.74 eV to 2.15 eV, ε₁ is negative for one polarisation and positive for another, and that is the widest of several such stretches. But to count as hyperbolic it has to be larger in size than ε₂ in both, and no such range is 0.05 eV wide. Within that stretch it comes nearest at 1.96 eV, where ε is −2.7 + 14i along a, −0.93 + 24i along b and 2.5 + 16i along c."]}, "run_times": {"this_property": ["r²SCAN single point with independent-particle optics (9 atoms, 360 k-points, 90-point k-mesh for the optics, 139 bands, k·p interpolation between the k-points): 2.4 min on 4 vCPUs (AMD EPYC)."]}}